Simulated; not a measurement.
{"series": "The ions of Ta(NH2)ₙ, in the gas", "what_changes": "the number of NH2 ligands, n", "about": "These values are gathered from the members' own records, and the series may have further members that aren't given here. A pair of members is compared in the methods that have both. The methods disagree on it if two put it in opposite orders, each by more than any stated margin, and it's otherwise too close to tell if one is within that margin. Signs are counted likewise. A percentage is null where the mean size is within the margin. Agreement between methods doesn't show that they're right.", "quantities": [{"quantity": "the vertical ionisation energy, in eV", "methods_and_checks": ["Single points in PySCF, in a triple-zeta basis with diffuse functions (quadruple zeta for CCSD(T)), on ωB97X-D3(BJ) structures, with a shared spin–orbit shift and, unless the value is vertical, zero-point energy. A member may never have been made. The check that follows covers only the members that are marked as within it. On 24 measured vertical ionisation energies of transition metals' compounds (d⁰ and d¹⁰ halides and oxides, metallocenes and two carbonyls), ωB97M-V is off by a mean of 0.22 eV (2.3%), which passes the limit of 5% that was set beforehand, as do its trends."], "members": [{"member": "Ta(NH2)", "note": "The lowest state of Ta(NH2)⁺ at the neutral's structure differs from the neutral's by more than one electron's orbital, so a spectrum's first strong band may be another's. In the reference determinant of B2GP-PLYP-D3(BJ), Ta(NH2) is a mixture of spins (⟨S²⟩ is 2.20, against 2.00 for a pure triplet), which makes B2GP-PLYP-D3(BJ) less sure.", "ωB97M-V": 7.05, "PBE0-D3(BJ)": 6.81, "r²SCAN-D4": 6.83, "B2GP-PLYP-D3(BJ)": 6.92, "CCSD(T)": 7.03}, {"member": "Ta(NH2)2", "ωB97M-V": 6.67, "PBE0-D3(BJ)": 6.42, "r²SCAN-D4": 6.39, "B2GP-PLYP-D3(BJ)": 6.54, "CCSD(T)": 6.65}, {"member": "Ta(NH2)3", "ωB97M-V": 5.89, "PBE0-D3(BJ)": 5.72, "r²SCAN-D4": 5.61, "B2GP-PLYP-D3(BJ)": 5.82, "CCSD(T)": 5.92}, {"member": "Ta(NH2)4", "ωB97M-V": 5.7, "PBE0-D3(BJ)": 5.65, "r²SCAN-D4": 5.51, "B2GP-PLYP-D3(BJ)": 5.55, "CCSD(T)": 5.63}, {"member": "Ta(NH2)5", "ωB97M-V": 8.5, "PBE0-D3(BJ)": 8.04, "r²SCAN-D4": 7.74, "B2GP-PLYP-D3(BJ)": 8.36, "CCSD(T)": 8.41}], "agreement": {"margin": 0.05, "all methods": {"on_each_member's_sign": {"agree": 5, "disagree": 0}, "on_each_pair's_order": {"agree": 10, "disagree": 0}}, "PBE0-D3(BJ) against ωB97M-V": {"on_each_member's_sign": {"agree": 5, "disagree": 0}, "on_each_pair's_order": {"agree": 10, "disagree": 0}, "mean_difference": -0.234, "mean_absolute_difference_as_percent_of_the_mean_size": 3.5, "mean_absolute_difference_in_changes_between_members_as_percent_of_their_mean_size": 13.3}, "r²SCAN-D4 against ωB97M-V": {"on_each_member's_sign": {"agree": 5, "disagree": 0}, "on_each_pair's_order": {"agree": 10, "disagree": 0}, "mean_difference": -0.346, "mean_absolute_difference_as_percent_of_the_mean_size": 5.1, "mean_absolute_difference_in_changes_between_members_as_percent_of_their_mean_size": 17.8}, "B2GP-PLYP-D3(BJ) against ωB97M-V": {"on_each_member's_sign": {"agree": 5, "disagree": 0}, "on_each_pair's_order": {"agree": 10, "disagree": 0}, "mean_difference": -0.124, "mean_absolute_difference_as_percent_of_the_mean_size": 1.8, "mean_absolute_difference_in_changes_between_members_as_percent_of_their_mean_size": 2.5}, "CCSD(T) against ωB97M-V": {"on_each_member's_sign": {"agree": 5, "disagree": 0}, "on_each_pair's_order": {"agree": 10, "disagree": 0}, "mean_difference": -0.034, "mean_absolute_difference_as_percent_of_the_mean_size": 0.7, "mean_absolute_difference_in_changes_between_members_as_percent_of_their_mean_size": 4.3}}}, {"quantity": "the adiabatic ionisation energy, in eV", "methods_and_checks": ["Single points in PySCF, in a triple-zeta basis with diffuse functions (quadruple zeta for CCSD(T)), on ωB97X-D3(BJ) structures, with a shared spin–orbit shift and, unless the value is vertical, zero-point energy. A member may never have been made. Each ion has the lowest form that any start reached. Other isomers weren't searched for, and may lie lower. The check that follows covers only the members that are marked as within it. On 23 measured adiabatic ionisation energies of transition metals' compounds (small oxides, carbonyls, Cp compounds and three monofluorides), ωB97M-V is off by a mean of 0.22 eV (2.9%), which passes the limit of 5% that was set beforehand, as do its trends."], "members": [{"member": "Ta(NH2)", "note": "In the reference determinant of B2GP-PLYP-D3(BJ), Ta(NH2) is a mixture of spins (⟨S²⟩ is 2.20, against 2.00 for a pure triplet), which makes B2GP-PLYP-D3(BJ) less sure. The doublet of Ta(NH2)⁺ lies too close to its quartet to be sure of its spin.", "ωB97M-V": 7.0, "PBE0-D3(BJ)": 6.76, "r²SCAN-D4": 6.78, "B2GP-PLYP-D3(BJ)": 6.88, "CCSD(T)": 7.0}, {"member": "Ta(NH2)2", "note": "The singlet of Ta(NH2)2⁺ lies too close to its triplet to be sure of its spin.", "ωB97M-V": 6.5, "PBE0-D3(BJ)": 6.23, "r²SCAN-D4": 6.21, "B2GP-PLYP-D3(BJ)": 6.39, "CCSD(T)": 6.52}, {"member": "Ta(NH2)3", "ωB97M-V": 5.64, "PBE0-D3(BJ)": 5.44, "r²SCAN-D4": 5.33, "B2GP-PLYP-D3(BJ)": 5.58, "CCSD(T)": 5.69}, {"member": "Ta(NH2)4", "ωB97M-V": 5.03, "PBE0-D3(BJ)": 4.94, "r²SCAN-D4": 4.82, "B2GP-PLYP-D3(BJ)": 4.91, "CCSD(T)": 5.02}, {"member": "Ta(NH2)5", "ωB97M-V": 7.64, "PBE0-D3(BJ)": 7.44, "r²SCAN-D4": 7.36, "B2GP-PLYP-D3(BJ)": 7.59, "CCSD(T)": 7.68}], "agreement": {"margin": 0.05, "all methods": {"on_each_member's_sign": {"agree": 5, "disagree": 0}, "on_each_pair's_order": {"agree": 10, "disagree": 0}}, "PBE0-D3(BJ) against ωB97M-V": {"on_each_member's_sign": {"agree": 5, "disagree": 0}, "on_each_pair's_order": {"agree": 10, "disagree": 0}, "mean_difference": -0.2, "mean_absolute_difference_as_percent_of_the_mean_size": 3.1, "mean_absolute_difference_in_changes_between_members_as_percent_of_their_mean_size": 6.1}, "r²SCAN-D4 against ωB97M-V": {"on_each_member's_sign": {"agree": 5, "disagree": 0}, "on_each_pair's_order": {"agree": 10, "disagree": 0}, "mean_difference": -0.262, "mean_absolute_difference_as_percent_of_the_mean_size": 4.1, "mean_absolute_difference_in_changes_between_members_as_percent_of_their_mean_size": 4.1}, "B2GP-PLYP-D3(BJ) against ωB97M-V": {"on_each_member's_sign": {"agree": 5, "disagree": 0}, "on_each_pair's_order": {"agree": 10, "disagree": 0}, "mean_difference": -0.092, "mean_absolute_difference_as_percent_of_the_mean_size": 1.4, "mean_absolute_difference_in_changes_between_members_as_percent_of_their_mean_size": 3.0}, "CCSD(T) against ωB97M-V": {"on_each_member's_sign": {"agree": 5, "disagree": 0}, "on_each_pair's_order": {"agree": 10, "disagree": 0}, "mean_difference": 0.02, "mean_absolute_difference_as_percent_of_the_mean_size": 0.4, "mean_absolute_difference_in_changes_between_members_as_percent_of_their_mean_size": 2.4}}}, {"quantity": "the adiabatic electron affinity, in eV", "methods_and_checks": ["Single points in PySCF, in a triple-zeta basis with diffuse functions (quadruple zeta for CCSD(T)), on ωB97X-D3(BJ) structures, with a shared spin–orbit shift and, unless the value is vertical, zero-point energy. A member may never have been made. Each ion has the lowest form that any start reached. Other isomers weren't searched for, and may lie lower. The check that follows covers only the members that are marked as within it. On 36 measured adiabatic electron affinities of transition metals' compounds (mostly oxides and carbonyls, with only two halides), ωB97M-V is off by a mean of 0.20 eV (9.8%), which passes the limit of 12% that was set beforehand, as do its trends."], "members": [{"member": "Ta(NH2)", "note": "In the reference determinant of B2GP-PLYP-D3(BJ), Ta(NH2) is a mixture of spins (⟨S²⟩ is 2.20, against 2.00 for a pure triplet), which makes B2GP-PLYP-D3(BJ) less sure.", "ωB97M-V": 0.16, "PBE0-D3(BJ)": 0.29, "r²SCAN-D4": 0.22, "B2GP-PLYP-D3(BJ)": 0.13, "CCSD(T)": 0.3}, {"member": "Ta(NH2)2", "note": "In the reference determinant of B2GP-PLYP-D3(BJ), Ta(NH2)2⁻ is a mixture of spins (⟨S²⟩ is 2.30, against 2.00 for a pure triplet), which makes B2GP-PLYP-D3(BJ) less sure.", "ωB97M-V": 0.22, "PBE0-D3(BJ)": 0.26, "r²SCAN-D4": 0.16, "B2GP-PLYP-D3(BJ)": 0.16, "CCSD(T)": 0.33}, {"member": "Ta(NH2)3", "note": "In ωB97M-V the anion lies above the neutral and a free electron, so it's at best metastable. Ta(NH2)3⁻ holds its electron so weakly that more diffuse functions might bind it markedly more. In the reference determinant of CCSD(T), Ta(NH2)3⁻ is a mixture of spins (⟨S²⟩ is 1.12, against 0.75 for a pure doublet), which makes CCSD(T) and B2GP-PLYP-D3(BJ) less sure.", "ωB97M-V": -0.11, "PBE0-D3(BJ)": 0.04, "r²SCAN-D4": 0.05, "B2GP-PLYP-D3(BJ)": -0.19, "CCSD(T)": 0.05}, {"member": "Ta(NH2)4", "note": "In ωB97M-V the anion lies above the neutral and a free electron, so it's at best metastable.", "ωB97M-V": -0.25, "PBE0-D3(BJ)": -0.42, "r²SCAN-D4": -0.31, "B2GP-PLYP-D3(BJ)": -0.18, "CCSD(T)": 0.01}, {"member": "Ta(NH2)5", "ωB97M-V": 0.05, "PBE0-D3(BJ)": -0.08, "r²SCAN-D4": -0.17, "B2GP-PLYP-D3(BJ)": -0.08, "CCSD(T)": 0.06}], "agreement": {"margin": 0.05, "all methods": {"on_each_member's_sign": {"agree": 2, "disagree": 1, "too_close_to_tell": 2}, "on_each_pair's_order": {"agree": 6, "disagree": 2, "too_close_to_tell": 2}}, "PBE0-D3(BJ) against ωB97M-V": {"on_each_member's_sign": {"agree": 3, "disagree": 0, "too_close_to_tell": 2}, "on_each_pair's_order": {"agree": 8, "disagree": 1, "too_close_to_tell": 1}, "mean_difference": 0.004, "mean_absolute_difference_as_percent_of_the_mean_size": 78.5, "mean_absolute_difference_in_changes_between_members_as_percent_of_their_mean_size": 74.4}, "r²SCAN-D4 against ωB97M-V": {"on_each_member's_sign": {"agree": 3, "disagree": 0, "too_close_to_tell": 2}, "on_each_pair's_order": {"agree": 8, "disagree": 2}, "mean_difference": -0.024, "mean_absolute_difference_as_percent_of_the_mean_size": 70.9, "mean_absolute_difference_in_changes_between_members_as_percent_of_their_mean_size": 72.7}, "B2GP-PLYP-D3(BJ) against ωB97M-V": {"on_each_member's_sign": {"agree": 4, "disagree": 0, "too_close_to_tell": 1}, "on_each_pair's_order": {"agree": 8, "disagree": 0, "too_close_to_tell": 2}, "mean_difference": -0.046, "mean_absolute_difference_as_percent_of_the_mean_size": 46.8, "mean_absolute_difference_in_changes_between_members_as_percent_of_their_mean_size": 37.2}, "CCSD(T) against ωB97M-V": {"on_each_member's_sign": {"agree": 2, "disagree": 0, "too_close_to_tell": 3}, "on_each_pair's_order": {"agree": 6, "disagree": 0, "too_close_to_tell": 4}, "mean_difference": 0.136, "mean_absolute_difference_as_percent_of_the_mean_size": 86.1, "mean_absolute_difference_in_changes_between_members_as_percent_of_their_mean_size": 45.5}}}, {"quantity": "the peak of the total cross section for ionisation by electrons, in Å²", "methods_and_checks": ["The binary-encounter-Bethe (BEB) model, on PySCF's Hartree–Fock orbitals with its threshold moved to DFT's ionisation energy, or on G₀W₀'s levels from ωB97X-D3(BJ). Both have core potentials beyond Ne. On 1 measured peak cross section of a transition metal's compound, BEB on Hartree–Fock's levels is off by 0.30 Å² (2.0%), but that is too few to judge."], "members": [{"member": "Ta(NH2)", "note": "In the reference determinant of B2GP-PLYP-D3(BJ), Ta(NH2) is a mixture of spins (⟨S²⟩ is 2.20, against 2.00 for a pure triplet), which makes B2GP-PLYP-D3(BJ) less sure.", "BEB on Hartree–Fock's levels": 9.13, "BEB on G₀W₀'s levels": 10.6}, {"member": "Ta(NH2)2", "BEB on Hartree–Fock's levels": 11.0, "BEB on G₀W₀'s levels": 12.9}, {"member": "Ta(NH2)3", "BEB on Hartree–Fock's levels": 13.9, "BEB on G₀W₀'s levels": 15.9}, {"member": "Ta(NH2)4", "BEB on Hartree–Fock's levels": 15.8, "BEB on G₀W₀'s levels": 18.5}, {"member": "Ta(NH2)5", "BEB on Hartree–Fock's levels": 17.6, "BEB on G₀W₀'s levels": 20.7}], "agreement": {"BEB on G₀W₀'s levels against BEB on Hartree–Fock's levels": {"on_each_member's_sign": {"agree": 5, "disagree": 0}, "on_each_pair's_order": {"agree": 10, "disagree": 0}, "mean_difference": 2.23, "mean_absolute_difference_as_percent_of_the_mean_size": 16.6, "mean_absolute_difference_in_changes_between_members_as_percent_of_their_mean_size": 18.7}}}, {"quantity": "the mean static electronic polarisability, in Å³", "methods_and_checks": ["ωB97M-V without its VV10 term, in PySCF, with all electrons in x2c-TZVPPall and diffuse functions. The polarisability is the electronic part alone, from the dipole in small static fields. The check that follows covers only the members that are marked as within it. On 16 measured polarisabilities (of hydrides, halides, three metallocenes and OsO4), ωB97M-V is off by a mean of 0.31 Å³ (3.6%), which passes the limit of 6% that was set beforehand, as do its trends."], "members": [{"member": "Ta(NH2)", "note": "In the reference determinant of B2GP-PLYP-D3(BJ), Ta(NH2) is a mixture of spins (⟨S²⟩ is 2.20, against 2.00 for a pure triplet), which makes B2GP-PLYP-D3(BJ) less sure.", "ωB97M-V": 13.3}, {"member": "Ta(NH2)2", "ωB97M-V": 13.3}, {"member": "Ta(NH2)3", "ωB97M-V": 13.5}, {"member": "Ta(NH2)4", "ωB97M-V": 12.5}, {"member": "Ta(NH2)5", "ωB97M-V": 14.3}]}]}